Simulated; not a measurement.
{"formula": "MgO6H12I8", "space_group": "P-1", "property": "electric field gradients and quadrupole couplings", "method": {"name": "r²SCAN+rVV10", "program": "dft", "known_error": "In our tests on 74 crystals, 83 quadrupole couplings of various elements lay typically 10% from the measured ones, and within 25% four times in five, though small ones can be far off."}, "notes": ["The gradients are for atoms at rest. Vzz is the tensor's principal value of largest size. A coupling is the size of eQVzz/h, for the isotope's tabulated quadrupole moment Q (Stone, IAEA, INDC(NDS)-0833, 2021). A site's number counts its element's sites in the structure's order.", "Spin–orbit coupling is left out, which can move the gradients at and beside I. In our tests it moved some heavy elements' by next to nothing, and Bi's in Bi₂Se₃ by over half.", "Our tests had no ²H. Where water or a CH₃, NH₃ or NH₄ group turns, a measured coupling is an average, and can be far smaller.", "The remaining notes are on the crystal's structure and ground state.", "With spin–orbit coupling a gap in r²SCAN+rVV10 is usually too narrow, so it needn't be nearer the real one than the gap without."], "caution": "The crystal's structure or ground state is in some doubt; see the notes after the results.", "structure": {"cell": {"a": 7.43, "b": 8.893, "c": 9.384, "alpha": 63.35, "beta": 68.65, "gamma": 78.59}, "sites": [["Mg", "1a", 0, 0, 0], ["O", "2i", 0.1253, 0.1988, 0.7825], ["O", "2i", 0.1778, 0.8315, 0.9124], ["O", "2i", 0.2011, 0.0141, 0.0947], ["H", "2i", 0.0845, 0.3154, 0.7604], ["H", "2i", 0.1467, 0.776, 0.8562], ["H", "2i", 0.2191, 0.9408, 0.2025], ["H", "2i", 0.1993, 0.1941, 0.6752], ["H", "2i", 0.2879, 0.1068, 0.0398], ["H", "2i", 0.2895, 0.7712, 0.9466], ["I", "2i", 0.0286, 0.3605, 0.2547], ["I", "2i", 0.2663, 0.6342, 0.4295], ["I", "2i", 0.3605, 0.1051, 0.4268], ["I", "2i", 0.4639, 0.3827, 0.8768]], "relaxed_in": "r²SCAN+rVV10", "starting_structure": "a calculated one from the Materials Project"}, "values": {"sites": {"Mg": {"Vzz_1e21_V_per_m2": -0.158, "asymmetry": 0.77, "isotope": "25Mg", "quadrupole_coupling_size_MHz": 0.763, "highest_NQR_line_MHz": 0.21}, "O1": {"Vzz_1e21_V_per_m2": -15.8, "asymmetry": 0.71, "isotope": "17O", "quadrupole_coupling_size_MHz": 9.79, "highest_NQR_line_MHz": 2.72}, "O2": {"Vzz_1e21_V_per_m2": -15.7, "asymmetry": 0.7, "isotope": "17O", "quadrupole_coupling_size_MHz": 9.71, "highest_NQR_line_MHz": 2.7}, "O3": {"Vzz_1e21_V_per_m2": -15.6, "asymmetry": 0.71, "isotope": "17O", "quadrupole_coupling_size_MHz": 9.66, "highest_NQR_line_MHz": 2.68}, "H1": {"Vzz_1e21_V_per_m2": 4.09, "asymmetry": 0.13, "isotope": "2H", "quadrupole_coupling_size_MHz": 0.282, "highest_NQR_line_MHz": 0.221}, "H2": {"Vzz_1e21_V_per_m2": 3.95, "asymmetry": 0.13, "isotope": "2H", "quadrupole_coupling_size_MHz": 0.273, "highest_NQR_line_MHz": 0.214}, "H3": {"Vzz_1e21_V_per_m2": 4.04, "asymmetry": 0.13, "isotope": "2H", "quadrupole_coupling_size_MHz": 0.279, "highest_NQR_line_MHz": 0.218}, "H4": {"Vzz_1e21_V_per_m2": 3.93, "asymmetry": 0.13, "isotope": "2H", "quadrupole_coupling_size_MHz": 0.271, "highest_NQR_line_MHz": 0.213}, "H5": {"Vzz_1e21_V_per_m2": 3.83, "asymmetry": 0.13, "isotope": "2H", "quadrupole_coupling_size_MHz": 0.265, "highest_NQR_line_MHz": 0.207}, "H6": {"Vzz_1e21_V_per_m2": 3.94, "asymmetry": 0.13, "isotope": "2H", "quadrupole_coupling_size_MHz": 0.273, "highest_NQR_line_MHz": 0.213}, "I1": {"Vzz_1e21_V_per_m2": 50.3, "asymmetry": 0.54, "Vzz_axis": "towards a neighbouring I", "isotope": "127I", "quadrupole_coupling_size_MHz": 836, "highest_NQR_line_MHz": 239}, "I2": {"Vzz_1e21_V_per_m2": 139, "asymmetry": 0.08, "Vzz_axis": "towards a neighbouring I", "isotope": "127I", "quadrupole_coupling_size_MHz": 2309, "highest_NQR_line_MHz": 692}, "I3": {"Vzz_1e21_V_per_m2": 118, "asymmetry": 0.12, "Vzz_axis": "towards a neighbouring I", "isotope": "127I", "quadrupole_coupling_size_MHz": 1968, "highest_NQR_line_MHz": 589}, "I4": {"Vzz_1e21_V_per_m2": 78.4, "asymmetry": 0.04, "Vzz_axis": "towards a neighbouring I", "isotope": "127I", "quadrupole_coupling_size_MHz": 1304, "highest_NQR_line_MHz": 391}}}, "ground_state": {"method": "r²SCAN+rVV10", "program": "dft", "energy_above_hull_meV_per_atom": 0, "magnetic_order": "none"}, "notes_on_the_results": {"notes": ["By Löwdin's projections, I2's p orbital along the axis of Vzz holds 1.09 electrons, and the two across it 1.96 each on average; I3's p orbital along the axis of Vzz holds 1.18 electrons, and the two across it 1.95 each on average; I4's p orbital along the axis of Vzz holds 1.40 electrons, and the two across it 1.92 each on average. These counts move charge from anions to cations, so they compare only between sites with like neighbours, and to about 0.03 electron. In our tests such counts followed large changes of a gradient, but not always those of about 10%.", "The remaining notes are on the crystal's structure and ground state.", "In our tests on crystals of molecules, so narrow a gap in r²SCAN+rVV10 was typically 25 to 40% narrower than HSE06's, which may itself be too narrow."]}, "run_times": {"this_property": ["r²SCAN+rVV10 single point with electric field gradients (27 atoms, 80 k-points): 16 s on 16 vCPUs (Intel Xeon).", "r²SCAN+rVV10 single point (27 atoms, 80 k-points): 23 s on 16 vCPUs (Intel Xeon).", "Together these used 10 vCPU-minutes."]}}